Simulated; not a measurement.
{"formula": "Ti2Ru3As2", "space_group": "R3m", "property": "point defect", "of": {"defect": "Sn on As's site", "site": ["As", "3a", 0, 0, 0.2523]}, "method": {"name": "HSE06 supercell at one k-point, with the atoms held where r²SCAN left them after a search in PBEsol, and corrected for its size", "program": "VASP 6.6.1, with our DFT code for the band gap and the permittivities, and pydefect 0.10.1 for the correction"}, "notes": ["Charges from +1 to −1 were calculated, in a supercell of 77 atoms whose images lie 11.1 Å apart. There, at one mean-value k-point, away from Γ, VASP relaxed nine defect structures with PBEsol, and then, with r²SCAN, the best at each charge that the defect held. A relaxation stops, often at its first step in the second functional, once it is predicted to gain under 4 meV more in the first or 8 meV in the second, and that gain is counted. One that runs out of steps may have up to 50 meV left. The size correction (after Kumagai and Oba) uses a static permittivity of 49 to 54 by axis. Of two sites it is on the one that is lowest at a charge of −1, by 0.05 eV in PBEsol. Its other charges were started only there, and on another site its levels may differ.", "This method can miss carriers that trap themselves on low-spin Co in its oxides, so it may miss one on Ru here, and a shallow level may in truth be deep.", "Only the nearest neighbours are listed, so longer bonds may be left out.", "A shallow level's depth isn't the hybrid's own, since the model takes its mass and permittivity from the study in r²SCAN."], "caution": "Some of these results are doubtful; see the notes after them.", "values": {"host_band_gap_eV": 0.89, "stable_charges": [0, -1], "transition_levels": [{"charges": "0/-1", "above_valence_band_eV": 0.0, "below_conduction_band_eV": 0.89, "kind": "shallow acceptor"}]}, "structure": {"cell": {"a": 4.211, "c": 20.565}, "sites": [["Ti", "3a", 0, 0, 0], ["Ti", "3a", 0, 0, 0.4889], ["Ru", "3a", 0, 0, 0.1227], ["Ru", "3a", 0, 0, 0.6173], ["Ru", "3a", 0, 0, 0.8719], ["As", "3a", 0, 0, 0.2523], ["As", "3a", 0, 0, 0.7403]], "relaxed_in": "r²SCAN", "starting_structure": "a calculated one from the Open Quantum Materials Database"}, "ground_state": {"method": "r²SCAN", "program": "our DFT code", "energy_above_hull_meV_per_atom": 29, "magnetic_order": "none"}, "notes_on_the_results": {"notes": ["VASP then ran HSE06 on two of the defect's structures and on the perfect cell, with the atoms held. Those are the states that were stable in r²SCAN or might become so, and the hybrid hasn't tested any other charge. The valence-band top is the perfect cell's highest level, moved by r²SCAN's step from its k-point to the true top, and the gap of 0.9 eV is HSE06's by our DFT code.", "As the Fermi level rises through the gap, the defect's charge goes from 0 to −1. (0/−1) is shallow: no deeper state of its hole was found, and a hydrogen-like model with a calculated band mass of 0.48 free-electron masses binds it by under 0.01 eV. No positive state was found to be stable in the gap.", "Counting from the valence-band top, the study from r²SCAN's energies, in the same gap, has (0/−1) shallow, under 0.01 eV from the valence-band top by a hydrogen-like model.", "At a charge of −1, it has 7 Ru at 2.59 to 2.78 Å and 3 Ti at 2.95 Å, where As had 7 Ru at 2.52 to 2.67 Å and 3 Ti at 2.95 Å.", "In HSE06 some of the charge is in a band at a charge of 0, so that state is left out.", "These further numbers aren't settled. A state at a charge of 0 isn't counted, since some of the charge is in a band. If it is counted, then by HSE06's own states, at 0 and −1, (0/−1) lies 0.14 eV inside the valence band. The energy of so spread a hole depends on the cell. At its one k-point, the perfect crystal's highest filled level lies 0.32 eV below the valence-band top, and the hole gains up to 0.11 eV by exchange with itself.", "The remaining notes are on the crystal's structure and ground state.", "At its size, the gap in r²SCAN is typically 20 to 40% too narrow, by our tests, and can be under half the real one."], "on_the_method": {"known_error": "Only two deep acceptors' levels were checked, which were 0.06 and 0.13 eV deeper than measured."}}, "run_times": {"this_property": ["Our DFT code, r²SCAN single point (7 atoms, 108 k-points): 7 s on 4 vCPUs (Intel Xeon).", "Our DFT code, HSE06 single point with band energies (7 atoms, 196 k-points, bands at 2 k-points): 60 s on 16 vCPUs (Intel Xeon).", "Our DFT code, r²SCAN single point with band energies (7 atoms, 196 k-points, bands at 4 k-points): 10 s on 4 vCPUs (Intel Xeon).", "Our DFT code, r²SCAN DFPT Γ-point phonons, permittivity and Born charges with their ground state (7 atoms, 392 k-points, further k-points of its own for the field's response): 32 s on 16 vCPUs (AMD EPYC).", "pydefect, finite-size charge corrections, 9 runs: 2 to 4 s each on 4 vCPUs (AMD EPYC), summing to 25 s.", "Its runs, timed or not, include those on the perfect crystal, and the semilocal search for the defect's structures."]}}